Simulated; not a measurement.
{"formula": "SmRh2Ge2", "space_group": "I4/mmm", "property": "optical response and colour of a metal", "method": {"name": "r²SCAN", "program": "our DFT code", "known_error": "In our tests on 21 metals, its reflectance near 633 nm missed the measured one by 4 percentage points in the median, but by 19 to 28 in copper, TiN and AuAl₂, and in an earlier test by 38 in VN."}, "notes": ["The spectrum is that of independent particles, without local fields or spin–orbit coupling. The free electrons' damping isn't calculated, but taken as 0.1 eV. The transitions between bands are smeared by 0.1 eV, and their lifetimes, which would smooth peaks and dips, are left out.", "A reflectance is a flat surface's at normal incidence, and the colour is that of its mirror reflection in daylight. They and ε are means over polarisations. The film is free-standing and has that mean ε, and the sunlight is AM1.5G. The sphere is far smaller than the wavelength, and a value for a range is a mean over photon energy.", "The 4f electrons of Sm are held in the core, so every transition from or to them is missing.", "The lowest plasmon is taken as the first energy at which ε₁ rises through zero with an ε₂ under 2, or under 5 if that zero is sharp. The strongest peak of energy loss can lie far higher. Over 8 eV ε₁ often grazes zero, so the plasmon can be many eV wide, and another zero could have counted. Its energy hasn't been tested against measurement.", "The remaining notes are on the crystal's structure and ground state.", "Sm is calculated as trivalent, with its 4f electrons held in the core, so their moment and levels are left out. Its PAW file is pslibrary's, regenerated with an added f projector that was set by agreement with VASP."], "caution": "The crystal's structure or ground state is in some doubt; see the notes after the results.", "values": {"unscreened_plasma_energy_of_free_electrons_eV": 4.12, "least_unscreened_plasma_energy_over_polarisations_eV": 3.4, "polarisation_of_plasmon_and_onset": "along c", "lowest_plasmon_eV": 15.19, "interband_onset_eV": null, "reflectance_percent": {"450 nm": 42, "550 nm": 46, "633 nm": 52, "650 nm": 53}, "permittivity_at_633_nm": {"ε1": -0.46, "ε2": 16}, "interband_ε2": {"0.5 eV": 49, "0.75 eV": 36, "1 eV": 30, "1.25 eV": 23, "1.5 eV": 19, "2 eV": 15, "3 eV": 11, "5 eV": 9.2}, "plasmonic_quality_−ε1/ε2_at_633_nm": 0.03, "colour_CIELAB": {"L*": 74, "a*": 3, "b*": 5, "C*": 6}, "sunlight_absorbed_by_an_opaque_piece_percent": 45, "daylight_through_a_10_nm_film_percent": 32, "width_of_hyperbolic_range_eV": 0.0, "absorption_of_a_small_sphere_in_water_um2_per_um3": {"400 to 700 nm": 19, "700 to 1350 nm": 5.7}, "mean_interband_ε2_from_800_to_2500_nm": 30}, "structure": {"cell": {"a": 4.133, "c": 10.391}, "sites": [["Sm", "2a", 0, 0, 0], ["Rh", "4d", 0, 0.5, 0.25], ["Ge", "4e", 0, 0, 0.3764]], "relaxed_in": "r²SCAN", "starting_structure": "a calculated one from the Materials Project"}, "ground_state": {"method": "r²SCAN", "program": "our DFT code", "energy_above_hull_meV_per_atom": 0, "magnetic_order_without_4f_moments": "none"}, "notes_on_the_results": {"notes": ["The free electrons' plasma energy is 4.12 eV (3.4 across c and 5.3 along c). The plasmon is given for light polarised along c, where the crystal conducts best. That polarisation's ε₁ first rises through zero at 2.46 eV, but with an ε₂ of 7.2 that is too damped to count as a plasmon. The lowest zero that is sharp, or has little loss, is the plasmon at 15.19 eV.", "Up to 8 eV, the mean ε₂ of the transitions between bands has a local peak of 11 at 3.9 eV. For light polarised along c, the ε₂ of the transitions between bands is already over 1 at 0.3 eV, the lowest energy that is looked at, so no onset is given. A clear window, in which it stays under 1 just above the plasmon, is looked for only where the plasmon lies under 5 eV.", "At 633 nm, by axis, ε is 1.3 + 19i across c and −4.0 + 9.1i along c.", "Between 0.5 and 5 eV, a small sphere of it in water absorbs with its most prominent peak at 3.36 eV, where its cross-section for each volume is 29 μm² per μm³ and ε is 0.34 + 9.3i for the polarisation that absorbs most. By 5 eV that cross-section has risen further, to 46. The sphere's plasmon needs ε₁ near −3.5 and a small ε₂.", "From 0.58 eV to 2.45 eV, ε₁ is negative for one polarisation and positive for another, and that is the widest of several such stretches. But to count as hyperbolic it has to be larger in size than ε₂ in both, and no such range is 0.05 eV wide. Within that stretch it comes nearest at 0.84 eV, where ε is 14 + 30i across c and −61 + 42i along c.", "The remaining notes are on the crystal's structure and ground state.", "Learned potentials relaxed some other structures of this formula and put them higher, and DFT didn't calculate them, so one may still be lower."]}, "run_times": {"this_property": ["Our DFT code, r²SCAN single point with independent-particle optics (5 atoms, 864 k-points, 42 empty bands): 4.7 min on 4 vCPUs (AMD EPYC)."]}}